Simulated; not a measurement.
{"formula": "Fe2(SO4)3", "space_group": "R-3", "property": "electric field gradients and quadrupole couplings", "method": {"name": "r²SCAN+U (U = 2.5 eV on Fe)", "program": "dft", "known_error": "In our tests on 74 crystals, none a known magnet or with a U, 83 quadrupole couplings lay typically 10% from the measured ones, but small ones can be far off, and in four salts with nearly degenerate d orbitals Fe's Mössbauer splittings were mostly 1.6 to 3 times too large."}, "notes": ["The gradients are for atoms at rest. Vzz is the tensor's principal value of largest size. A coupling is the size of eQVzz/h, for the isotope's tabulated quadrupole moment Q (Stone, IAEA, INDC(NDS)-0833, 2021). A site's number counts its element's sites in the structure's order.", "The gradients are those of the magnetic state, whose order, uneven filling of the orbitals or slight distortion can give a site a gradient or an asymmetry that the structure's symmetry forbids. Where it makes a site's atoms differ, the largest is given. An NQR line leaves out the hyperfine field of that order, which would split it.", "The remaining notes are on the crystal's structure and ground state.", "In our tests on oxides, the gap in r²SCAN with a U missed measured ones by 0.5 eV on average, and was about as often too wide as too narrow.", "r²SCAN+U can choose the wrong magnetic order, or give one to a crystal that really has none."], "structure": {"cell": {"a": 8.248, "c": 22.404}, "sites": [["Fe", "6c", 0, 0, 0.1443], ["Fe", "6c", 0, 0, 0.3498], ["S", "18f", 0.0027, 0.2904, 0.7493], ["O", "18f", 0.0113, 0.8051, 0.1939], ["O", "18f", 0.0335, 0.2069, 0.0899], ["O", "18f", 0.083, 0.2258, 0.7023], ["O", "18f", 0.0829, 0.2294, 0.3995]], "relaxed_in": "r²SCAN+U (U = 2.5 eV on Fe)", "starting_structure": "a measured one from the Crystallography Open Database"}, "values": {"sites": {"Fe1": {"Vzz_1e21_V_per_m2": -0.63, "asymmetry": 0.0}, "Fe2": {"Vzz_1e21_V_per_m2": 0.036, "asymmetry": 0.0}, "S": {"Vzz_1e21_V_per_m2": 0.97, "asymmetry": 0.73, "isotope": "33S", "quadrupole_coupling_size_MHz": 1.63, "highest_NQR_line_MHz": 0.886}, "O1": {"Vzz_1e21_V_per_m2": 14.7, "asymmetry": 0.07, "Vzz_axis": "towards a neighbouring S", "isotope": "17O", "quadrupole_coupling_size_MHz": 9.13, "highest_NQR_line_MHz": 2.73}, "O2": {"Vzz_1e21_V_per_m2": 14.2, "asymmetry": 0.23, "Vzz_axis": "towards a neighbouring S", "isotope": "17O", "quadrupole_coupling_size_MHz": 8.8, "highest_NQR_line_MHz": 2.61}, "O3": {"Vzz_1e21_V_per_m2": 14.3, "asymmetry": 0.15, "Vzz_axis": "towards a neighbouring S", "isotope": "17O", "quadrupole_coupling_size_MHz": 8.84, "highest_NQR_line_MHz": 2.64}, "O4": {"Vzz_1e21_V_per_m2": 14.6, "asymmetry": 0.13, "Vzz_axis": "towards a neighbouring S", "isotope": "17O", "quadrupole_coupling_size_MHz": 9.05, "highest_NQR_line_MHz": 2.71}}}, "ground_state": {"method": "r²SCAN+U", "program": "dft", "energy_above_hull_meV_per_atom": 0, "magnetic_order": "ferrimagnetic"}, "notes_on_the_results": {"notes": ["By Löwdin's projections, O1's p orbital along the axis of Vzz holds 1.47 electrons, and the two across it 1.80 each on average; O3's p orbital along the axis of Vzz holds 1.47 electrons, and the two across it 1.79 each on average; O4's p orbital along the axis of Vzz holds 1.47 electrons, and the two across it 1.79 each on average. These counts move charge from anions to cations, so they compare only between sites with like neighbours, and to about 0.03 electron. In our tests such counts followed large changes of a gradient, but not always those of about 10%.", "The remaining notes are on the crystal's structure and ground state.", "Its opposed Fe moments are equal, as in an antiferromagnet, and it counts as ferrimagnetic only because no symmetry relates their sites."]}, "run_times": {"this_property": ["r²SCAN+U single point with electric field gradients (34 atoms, 98 k-points, spin-polarised): 48 s on 16 vCPUs (Intel Xeon).", "r²SCAN+U single point (34 atoms, 98 k-points, spin-polarised): 29 s on 16 vCPUs (AMD EPYC).", "Together these used 21 vCPU-minutes."]}}